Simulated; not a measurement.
{"formula": "Ta2RhPt", "space_group": "Cmmm", "property": "plasma frequency and Fermi velocity", "method": {"name": "r²SCAN", "program": "The DFT code and BoltzTraP2 26.3.1", "known_error": "In our tests on 28 metals, its plasma frequencies missed the measured ones by 13% in the median and were mostly too high, most of all in the magnets Fe and FeSn, at 1.7 and 2.6 times the measured."}, "notes": ["BoltzTraP2 interpolated the bands from 1233 irreducible k-points. The sums over the Fermi surface are at 300 K, without spin–orbit coupling. The plasma frequency is Drude's, unscreened. All electrons are taken to have one mean free path λ, which isn't calculated. Correlations that make electrons heavier are left out."], "values": {"plasma_frequency_eV": 6.85, "rms_fermi_velocity_1e5_m_per_s": 6.69, "resistivity_times_mean_free_path_1e-16_ohm_m2": 7.31, "lowest_plasma_frequency_eV": 6.77, "highest_plasma_frequency_eV": 6.92, "resistivity_times_mean_free_path_along_best_axis_1e-16_ohm_m2": 6.93, "resistivity_times_mean_free_path_along_worst_axis_1e-16_ohm_m2": 7.63}, "structure": {"cell": {"a": 5.639, "b": 7.974, "c": 2.82}, "sites": [["Ta", "4e", 0.25, 0.25, 0], ["Rh", "2c", 0.5, 0, 0.5], ["Pt", "2d", 0, 0, 0.5]], "relaxed_in": "r²SCAN", "starting_structure": "a calculated one from the Alexandria database"}, "ground_state": {"method": "r²SCAN", "program": "dft", "energy_above_hull_meV_per_atom": 21, "magnetic_order": "none"}, "notes_on_the_results": {"notes": ["The plasma frequency is 6.92 eV along c, 6.88 along b and 6.77 along a, with a root mean square of 6.85. On their own k-mesh, these sums have 0.64 states per eV and atom at the Fermi level.", "The resistivity times λ is 6.93 × 10⁻¹⁶ Ω m² along c, 7.42 along a and 7.63 along b, with a harmonic mean of 7.31.", "The remaining notes are on the crystal's structure and ground state.", "The crystal lies 21 meV per atom above another structure of this formula, one from Alexandria in space group P4/mmm."]}, "run_times": {"this_property": ["r²SCAN single point with band energies, 4 runs (4 atoms, 704 k-points): from 12 s (bands at 185 k-points) to 28 s (bands at 320 k-points) on 4 vCPUs (Intel Xeon), summing to 87 s.", "r²SCAN single point with band energies (4 atoms, 704 k-points, bands at 1,233 k-points): 8 s on 16 vCPUs (Intel Xeon).", "BoltzTraP2, band interpolation and Boltzmann transport, 3 runs (4 atoms, 6 bands): from 14 s (185 irreducible k-points) to 18 s (1,233 irreducible k-points) on 4 vCPUs (Intel Xeon), summing to 49 s.", "Together these used 11 vCPU-minutes."]}}